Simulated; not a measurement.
{"formula": "CePdCl6", "space_group": "P-1", "property": "spin–orbit splittings at the band edges", "method": {"name": "r²SCAN with spin–orbit coupling", "program": "dft", "known_error": "In our tests on 11 semiconductors with no atom heavier than tellurium, r²SCAN's split-off energies were typically 5% under the measured ones (in Carrier and Wei, arXiv:cond-mat/0403409), while its gaps are usually too narrow, and its spin splittings have had only one test against measurement (Sakano et al., arXiv:1205.3005)."}, "notes": ["The bands, and so the gap, were made self-consistent with spin–orbit coupling, with no atom moved.", "The crystal has an inversion, which with time reversal keeps every level twofold, so no band's spins are split.", "Coordinates of k are in the reciprocal axes of the conventional cell."], "caution": "The crystal's structure or ground state is in some doubt; see the notes after the results.", "structure": {"cell": {"a": 6.029, "b": 6.719, "c": 6.957, "alpha": 55.95, "beta": 67.89, "gamma": 90}, "sites": [["Ce", "1a", 0, 0, 0], ["Pd", "1e", 0.5, 0.5, 0], ["Cl", "2i", -0.049, 0.7739, 0.4561], ["Cl", "2i", 0.2816, 0.4419, 0.8151], ["Cl", "2i", 0.4341, 0.8918, 0.8318]], "relaxed_in": "r²SCAN+rVV10", "starting_structure": "a calculated one from the Alexandria database"}, "values": {"r²SCAN_gap_without_the_coupling_eV": 0.67, "r²SCAN_gap_with_the_coupling_eV": 0.6, "valence_top_at": "zone-boundary point k = (0, 0, 0.5)", "conduction_bottom_at": "near k = (0.5, 0, 0.33)", "valence_spin_splitting_meV": 0, "valence_spin_splitting_coefficient_α_eV_Å": 0, "conduction_spin_splitting_meV": 0, "conduction_spin_splitting_coefficient_α_eV_Å": 0}, "ground_state": {"method": "r²SCAN+rVV10", "program": "dft", "energy_above_hull_meV_per_atom": 91, "magnetic_order": "none"}, "notes_on_the_results": {"notes": ["Without the coupling, the conduction edge at the zone-boundary point k = (0.5, 0, 0.5) has three levels within 205 meV. With it, the second pair of levels there lies 106 meV higher than the first, and the third 318 meV higher. The closest fit to one threefold level has a split-off energy of 223 meV, with the reverse of the coupling's sign in p orbitals. That doesn't count as a value, since they may be unrelated f levels of Ce.", "Without the coupling, the valence edge isn't a threefold level that lies clear of the other bands, so it gets no split-off energy.", "The remaining notes are on the crystal's structure and ground state.", "The crystal's relaxation moved far from the starting structure.", "In our tests on compounds of Rh, Ir, Pd, Pt or Au with oxygen or a halogen, so narrow a gap in r²SCAN+rVV10 was typically 45 to 65% narrower than HSE06's, which may itself be too wide."]}, "run_times": {"this_property": ["r²SCAN single point, 2 runs (8 atoms): 10 s (48 k-points) and 27 s (180 k-points) on 4 vCPUs (Intel Xeon).", "r²SCAN single point with band energies (8 atoms, 5×5×5 k-mesh, bands at 323 k-points): 8 s on 16 vCPUs (Intel Xeon).", "r²SCAN single point with band energies, 2 runs (8 atoms, 5×5×5 k-mesh): 21 s (bands at 15 k-points) and 42 s (bands at 44 k-points) on 4 vCPUs (Intel Xeon).", "r²SCAN+SOC single point with band energies (8 atoms, 80 k-points, with a search for the band edges over many further k-points): 20 s on 16 vCPUs (Intel Xeon).", "Together these used 14 vCPU-minutes."]}}